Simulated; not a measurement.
{"formula": "Pd6Ag3Ge", "space_group": "P2_1/m", "property": "relaxed structure and formation energy", "method": {"name": "r²SCAN", "program": "dft", "known_error": "On alloys and other crystals with few anions or none in our tests, it missed measured formation enthalpies by 0.05 eV per atom and volumes by 1.5% on average. Its competing phases and elements may have used any of our builds. Put on one zero, their energies agreed within 0.13 meV per atom in nine of ten, but about one magnetic run in fifty ended in another state."}, "notes": ["A learned potential took the relaxation's first steps, and DFT finished it. No distortion of lower symmetry was looked for, except any that an order of spins or orbitals brings, so the crystal may be unstable against one.", "The hull is built from a list of measured and predicted phases of these elements, in the same method. Most of those were relaxed by a learned potential and then loosely by DFT, which in a few left the potential's cell as it was.", "In our tests the cohesive energies of 22 transition metals missed by 0.4 eV per atom on average, and a compound carries its elements' errors in proportion.", "The states at the Fermi level are averaged over about 0.1 eV.", "A label such as Pd1 counts that element's sites, in the structure's order.", "The formation energy is relative to fcc Pd (ferromagnetic in r²SCAN, unlike the real metal; the moments lower that metal by about 10 meV per Pd atom), fcc Ag and diamond Ge.", "Our list of phases has no other structure of this formula, so none was compared."], "values": {"formation_energy_eV_per_atom": -0.202, "energy_above_hull_meV_per_atom": 19, "cohesive_energy_eV_per_atom": 3.91, "band_gap_eV": 0.0, "states_at_fermi_level_per_eV_per_atom": 0.38, "unenhanced_sommerfeld_coefficient_mJ_per_K2_per_mol_of_atoms": 0.89, "density_g_per_cm3": 10.98, "volume_Å3_per_atom": 15.65, "magnetic_order": "none", "dimensions_of_bonding": 3, "is_polar": false, "nearest_neighbours_Å": {"Pd–Ge": 2.44, "Pd–Pd": 2.71, "Pd–Ag": 2.75}, "neighbours": {"Pd1": "1 Ge at 2.44 Å, 7 Pd at 2.72 to 3.01 Å and 4 Ag (2 at 2.76, 1 at 2.78 and 1 at 2.83 Å) [cuboctahedron]", "Pd2": "2 Ge at 2.70 Å, 8 Pd at 2.71 to 2.82 Å and 2 Ag at 2.85 Å [cuboctahedron]", "Pd3": "3 Ge (2 at 2.56 and 1 at 3.19 Å), 6 Pd at 2.73 to 3.00 Å and 4 Ag (1 at 2.79, 2 at 2.85 and 1 at 3.01 Å)", "Pd4": "5 Pd (1 at 2.71, 2 at 2.82 and 2 at 2.86 Å) and 7 Ag at 2.75 to 2.86 Å [cuboctahedron]", "Pd5": "1 Ge at 2.46 Å, 6 Pd (2 at 2.76, 2 at 2.86 and 2 at 2.95 Å) and 5 Ag at 2.77 to 2.85 Å [cuboctahedron]", "Pd6": "3 Ge (2 at 2.60 and 1 at 2.62 Å), 6 Pd at 2.82 to 3.01 Å and 4 Ag (2 at 3.03, 1 at 3.04 and 1 at 3.10 Å)", "Ag1 and Ag2": "8 Pd at 2.77 to 3.04 Å and 4 Ag at 2.83 to 2.92 Å [cuboctahedron]", "Ag3": "10 Pd at 2.75 to 3.10 Å and 2 Ag at 2.83 Å [cuboctahedron]", "Ge": "10 Pd (9 at 2.44 to 2.70 and 1 at 3.19 Å)"}, "shortest_distances_of_other_pairs_Å": {"Ag–Ge": 3.53, "Ge–Ge": 3.65}, "lowest_mixture_of_other_formulas": [{"formula": "PdAg", "space_group": "R-3m", "share_of_atoms": 0.6, "formation_energy_eV_per_atom": -0.076, "structure_is_from": "the Materials Project"}, {"formula": "Pd3Ge", "space_group": "Pnma", "share_of_atoms": 0.4, "formation_energy_eV_per_atom": -0.439, "structure_is_by_analogy": true}], "energy_above_that_mixture_meV_per_atom": 19}, "structure": {"cell": {"a": 8.64, "b": 4.049, "c": 8.992, "beta": 95.56}, "sites": [["Pd", "2e", 0.0418, 0.25, 0.3909], ["Pd", "2e", 0.1621, 0.25, 0.6826], ["Pd", "2e", 0.2295, 0.25, 0.9853], ["Pd", "2e", 0.4544, 0.25, 0.5962], ["Pd", "2e", 0.6425, 0.25, 0.2081], ["Pd", "2e", 0.8994, 0.25, 0.8455], ["Ag", "2e", 0.3349, 0.25, 0.2881], ["Ag", "2e", 0.5587, 0.25, 0.9027], ["Ag", "2e", 0.7537, 0.25, 0.517], ["Ge", "2e", 0.911, 0.25, 0.1374]], "relaxed_in": "r²SCAN", "before_relaxation": {"source": "a calculated one from the Alexandria database", "space_group": "P2_1/m", "cell": {"a": 8.73, "b": 4.083, "c": 9.074, "beta": 95.3}, "sites": [["Pd", "2e", 0.0414, 0.25, 0.3909], ["Pd", "2e", 0.1616, 0.25, 0.6825], ["Pd", "2e", 0.2273, 0.25, 0.9851], ["Pd", "2e", 0.454, 0.25, 0.5963], ["Pd", "2e", 0.6443, 0.25, 0.2081], ["Pd", "2e", 0.8972, 0.25, 0.8425], ["Ag", "2e", 0.3354, 0.25, 0.2875], ["Ag", "2e", 0.5583, 0.25, 0.9034], ["Ag", "2e", 0.7539, 0.25, 0.5168], ["Ge", "2e", 0.9141, 0.25, 0.1354]]}}, "notes_on_the_results": {"notes": ["The relaxed crystal is itself among the listed phases, one from Alexandria.", "No lower state came from starting with parallel spins."]}, "run_times": {"relaxation_and_ground_state": ["The learned potential PET-MAD, first guess at the structure, which DFT may not use (20 atoms): 12 s on 4 vCPUs (Intel Xeon).", "r²SCAN single point, 5 runs (20 atoms): from 19 s (36 k-points, spin-polarised) to 4.0 min (108 k-points, spin-polarised, light settings) on 4 vCPUs, summing to 8.6 min.", "r²SCAN relaxation (20 atoms, 120 k-points, 5 steps): 76 s on 4 vCPUs (Intel Xeon 6975P-C).", "r²SCAN relaxation (20 atoms, 300 k-points, 4 steps): 5 s on one H100 GPU.", "r²SCAN single point with band energies (20 atoms, 150 k-points, bands at 222 k-points): 53 s on 16 vCPUs (Intel Xeon).", "Together these used 54 vCPU-minutes and 5 s of an H100."]}}